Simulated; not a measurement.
{"formula": "ScP2O7", "space_group": "P2_1", "property": "band gap and magnetic moments under pressure", "method": {"name": "r²SCAN, from cells of slightly less and more volume with the shape and atoms relaxed, at 0 K", "program": "dft", "known_error": "In our tests of r²SCAN on nine mostly stiff crystals without moments, the gap's dE/d ln V was on average 1.0 eV from the measured one and its dE/dP 7 meV per GPa, though a soft crystal's error per GPa can be many times that, and those tests say nothing of a magnet's slopes."}, "notes": ["The remaining notes are on the crystal's structure and ground state.", "By the formula's charges, its anions' p bands have holes, which r²SCAN tends to spread too far. A real crystal would probably trap those, on single anions or between two, and so have a wider gap.", "r²SCAN can choose the wrong magnetic order, or give one to a crystal that really has none."], "caution": "Some of these results are doubtful; see the notes after them.", "values": {"gap_slope_with_pressure_meV_per_GPa": 13.5, "gap_slope_with_log_volume_eV": -0.65, "least_direct_gap_slope_with_log_volume_eV": 0.11, "log_moment_slope_with_log_volume": 0.08, "hydrostatic_bulk_modulus_GPa": 48.6}, "structure": {"cell": {"a": 5.149, "b": 8.456, "c": 7.112, "beta": 105.42}, "sites": [["Sc", "2a", 0.2062, 0, 0.2306], ["P", "2a", 0.2616, 0.2607, 0.6166], ["P", "2a", 0.3839, 0.6837, 0.0069], ["O", "2a", 0.0312, 0.3274, 0.6885], ["O", "2a", 0.1538, 0.5654, 0.9674], ["O", "2a", 0.1629, 0.1608, 0.4375], ["O", "2a", 0.2809, 0.8502, 0.0133], ["O", "2a", 0.4289, 0.1419, 0.7806], ["O", "2a", 0.4498, 0.1623, 0.1374], ["O", "2a", 0.4488, 0.3937, 0.5932]], "relaxed_in": "r²SCAN", "starting_structure": "a calculated one from the Alexandria database"}, "ground_state": {"method": "r²SCAN", "program": "dft", "energy_above_hull_meV_per_atom": 125, "band_gap_eV": 0.12, "magnetic_order": "ferromagnetic", "kind_of_order_is_decided_in_this_method": false}, "notes_on_the_results": {"notes": ["With 1% less and more volume (steps of 0.01 in ln V), and the shape and atoms relaxed, in the same magnetic order, the pressure changes by +0.47 and −0.50 GPa, which is a bulk modulus of 48.6 GPa. Each 1% of volume changes a by 0.19%, b by 0.22% and c by 0.37%, and the angles too.", "The r²SCAN gap changes by +7 meV when squeezed and by −7 meV when stretched, so dE/d ln V is −0.65 eV and dE/dP is 13.5 meV per GPa.", "The least direct gap changes by −1 meV when squeezed and by +1 meV when stretched, so its dE/d ln V is 0.11 eV and its dE/dP is −2.2 meV per GPa.", "The integral of the spin density's size, which is 0.12 μB per atom, changes by −0.08% when squeezed and by +0.08% when stretched, so d ln m/d ln V is 0.08. The net moment doesn't change.", "A slope of under 1 eV in the volume is within the method's error, so even its sign is unsure.", "The remaining notes are on the crystal's structure and ground state.", "The magnetic order is undecided, since the lowest states are too close to rank with confidence."]}, "run_times": {"this_property": ["r²SCAN relaxation in a fixed cell, 9 runs (20 atoms, 120 k-points, spin-polarised): from 32 s (3 steps) to 2.5 min (6 steps) on 16 vCPUs, summing to 11 min.", "r²SCAN single point with band energies, 3 runs (20 atoms, 120 k-points, bands at 128 k-points, spin-polarised): 42 to 60 s each on 16 vCPUs (Intel Xeon), summing to 2.7 min.", "Together these used 3.8 vCPU-hours."]}}